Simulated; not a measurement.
{"formula": "Li4PtSiO6", "space_group": "C2", "property": "orbital make-up of the electronic states", "method": {"name": "r²SCAN, with Löwdin's projections of the states", "program": "our DFT code", "known_error": "In our tests on 61 crystals, our DFT code and VASP agreed within 0.05 eV on a centre and 1 point on a share nine times in ten, but another choice of orbitals often changes a share by 10 to 60% of itself, and typically moves a centre by 0.1 eV, or by 0.3 for an early metal's d and 0.7 for a metal's p."}, "notes": ["Our DFT code projects the states on free atoms' orbitals, made orthogonal by Löwdin's method, and our own script averages over energy, so counts and shares are approximate.", "A shell's centre is the mean energy of the middle 80% of its filled states, over all its element's atoms, and its marks are the means around their 10% and 90% points. Its count includes its share of the bonds, so a formally empty shell has one too.", "What a shell has below the lowest energy that is counted, as in the 2s bands of N, O and F, is left out, so its count can be short.", "Energies are from the valence-band top, and states are counted down to −12 eV. A shell may have gaps between its marks, so its centre is a mean and needn't be a level. Weight in a distant band can pull a mark far out, and the centre too.", "The shares of the highest filled and the lowest empty state are means over any states that are degenerate with them. Those within 0.3 eV can differ, since a flatter band nearby can outweigh that state.", "The rest of the states lies in shells that aren't named, such as most elements' outer s, or in no orbital, as between the atoms. Most metals' empty p shells aren't projected on, so their neighbours' counts and shares take in part of that weight.", "These states are calculated without spin–orbit coupling, which would split Pt 5d.", "The remaining notes are on the crystal's structure and ground state.", "In our tests on compounds of Rh, Ir, Pd, Pt or Au with oxygen or a halogen, the gap in r²SCAN was typically 30 to 50% narrower than HSE06's, which may itself be too wide."], "values": {"filled_shells": {"Pt 5d": {"electrons_per_atom": 7.7, "centre_eV": -3.58, "lower_mark_eV": -6.7, "upper_mark_eV": -0.3}, "Si 3p": {"electrons_per_atom": 0.8, "centre_eV": -5.49, "lower_mark_eV": -6.8, "upper_mark_eV": -2.5}, "O 2p": {"electrons_per_atom": 5.1, "centre_eV": -3.45, "lower_mark_eV": -6.5, "upper_mark_eV": -1.0}}, "shares_within_0.3_eV_of_the_valence_band_top_percent": {"O 2p": 60, "Pt 5d": 37, "Si 3p": 1, "the rest": 2}, "shares_within_0.3_eV_of_the_conduction_band_bottom_percent": {"Pt 5d": 47, "O 2p": 43, "Si 3p": 1, "the rest": 8}, "shares_of_the_highest_filled_state_percent": {"O 2p": 63, "Pt 5d": 35, "Si 3p": 1, "the rest": 1}, "shares_of_the_lowest_empty_state_percent": {"Pt 5d": 48, "O 2p": 41, "Si 3p": 2, "the rest": 10}}, "structure": {"cell": {"a": 4.978, "b": 8.637, "c": 4.99, "beta": 109.63}, "sites": [["Li", "2a", 0, 0, 0], ["Li", "2a", 0, 0.3257, 0], ["Li", "2a", 0, 0.6707, 0], ["Li", "2b", 0, 0.1642, 0.5], ["Pt", "2b", 0, 0.4979, 0.5], ["Si", "2b", 0, 0.8316, 0.5], ["O", "4c", 0.2173, 0.6808, 0.7226], ["O", "4c", 0.224, 0.8344, 0.2831], ["O", "4c", 0.2283, 0.9778, 0.7221]], "relaxed_in": "r²SCAN", "starting_structure": "a calculated one from the Open Quantum Materials Database"}, "ground_state": {"method": "r²SCAN", "program": "our DFT code", "energy_above_hull_meV_per_atom": 38, "magnetic_order": "none"}, "run_times": {"this_property": ["Our DFT code, r²SCAN single point with density of states (12 atoms, 6×6×6 k-mesh, 2,352-point k-mesh for the density of states): 44 s on 16 vCPUs (Intel Xeon)."]}}